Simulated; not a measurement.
{"formula": "Zn(BF4)2", "space_group": "C2/m", "property": "refractive index and optical absorption", "method": {"name": "r²SCAN+rVV10 by independent particles, moved to HSE06's gap, without excitons, local fields, phonons or spin–orbit coupling", "program": "dft", "known_error": "In our tests on 54 crystals with direct gaps over 1.2 eV, it missed the refractive index measured below the gap by 3% on average, while Abbe numbers were about a quarter too high, and absorption near the edge was often only half the measured."}, "notes": ["Local fields would lower the index and the absorption most for light polarised perpendicular to its chains.", "The onsets rest on HSE06's gap, which is too narrow in such halides, and leave out excitons, which lower a real edge and so take back part of that error. In our tests on five, that gap lay from 1.5 eV under the measured edge of absorption to 0.3 above it.", "The remaining notes are on the crystal's structure and ground state.", "The gap of a halide in r²SCAN+rVV10 is typically 25 to 35% too narrow, by our tests."], "caution": "The crystal's structure or ground state is in some doubt; see the notes after the results.", "structure": {"cell": {"a": 9.294, "b": 5.84, "c": 4.668, "beta": 101.31}, "sites": [["Zn", "2a", 0, 0, 0], ["B", "4i", 0.1982, 0, 0.6658], ["F", "4i", 0.1616, 0, 0.3547], ["F", "4i", 0.3445, 0, 0.7566], ["F", "8j", 0.127, 0.1904, 0.7709]], "relaxed_in": "r²SCAN+rVV10", "starting_structure": "a calculated one from the Alexandria database"}, "values": {"refractive_index_at_long_wavelengths": 1.38, "electronic_permittivity": 1.9, "refractive_index_at_589_nm": 1.38, "refractive_index_at_589_nm_by_polarisation": {"along b": 1.36, "at 40° from c": 1.38, "at 29° from a": 1.4}, "birefringence_at_long_wavelengths": 0.033, "birefringence_at_589_nm": 0.034, "abbe_number": 140, "onset_of_direct_absorption_at_1_per_μm_eV": 9.57, "onset_above_band_gap_eV": 0.55, "onset_of_direct_absorption_at_10_per_μm_eV": 10.21, "direct_absorption_at_589_nm_per_μm": 0, "efficiency_of_an_ideal_solar_cell_0.5_μm_thick_by_direct_absorption_percent": 0.0}, "ground_state": {"method": "r²SCAN+rVV10", "program": "dft", "energy_above_hull_meV_per_atom": 42, "magnetic_order": "none"}, "notes_on_the_results": {"notes": ["Every transition is moved up by 1.79 eV, which makes the least direct gap 9.02 eV, as in HSE06. That is also its band gap.", "The transition across r²SCAN+rVV10's least direct gap, at Γ, is forbidden or nearly so: its Kane energy 2|p|²/m is under 0.01 eV. The first transition at that point whose mean Kane energy is 1 eV or more lies 1.05 eV higher.", "Direct absorption that is under 1 per μm, but can still matter in a thick piece, begins at the least direct gap of 9.02 eV.", "Some polarisation reaches 1 per μm at 9.52 eV, and at 9.85 eV all of them do, a spread of 0.34 eV. The first polarisation lies along b and the last at 18° from a, 90° apart.", "Up to 16 eV, the mean ε₂, smoothed by 0.1 eV, has peaks of 0.85 at 10.8 eV, 1.0 at 13.3 eV and 1.2 at 15.3 eV.", "The remaining notes are on the crystal's structure and ground state.", "The crystal lies 42 meV per atom above another structure of this formula, one from our own calculations in space group P-3."]}, "run_times": {"this_property": ["HSE06 single point with band energies (11 atoms, 48 k-points, bands at 3 k-points): 10 s on 16 vCPUs (AMD EPYC).", "r²SCAN+rVV10 single point with independent-particle optics (11 atoms, 126 k-points, 71 bands, k·p interpolation between the k-points): 38 s on 4 vCPUs (AMD EPYC).", "r²SCAN+rVV10 single point with independent-particle optics (11 atoms, 126 k-points, 1 k-point for the optics, 23 empty bands): 14 s on 4 vCPUs (AMD EPYC).", "Together these used 6.1 vCPU-minutes."]}}